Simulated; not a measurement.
{"formula": "CrMn2Pd9", "space_group": "P4/mmm", "property": "magnetocrystalline anisotropy and orbital moments", "method": {"name": "r²SCAN with spin–orbit coupling, in the projected form, by second variation, summed by tetrahedra", "program": "dft", "known_error": "On 20 ferromagnetic metals in our tests, given their measured structures and orders, it had the measured easy direction for 16 and the anisotropy constant within a factor of two for 10, but another order can reverse its sign. r²SCAN has no unique form for spins that can tilt. On 60 random magnets with small cells, in the DFT code but with smearing, older PAW data and coarser k-meshes, the spin–orbit part in its multicollinear form, which we trust less, differed from the projected form's by a median of 21%, and had the other sign for 6. In the projected form, second variation came within 10% of self-consistent runs for 56 of the 58 of those that had both."}, "notes": ["The anisotropy is for 0 K, and includes the dipolar energy. We haven't tested the orbital moments against measurements.", "The remaining notes are on the crystal's structure and ground state.", "r²SCAN puts the magnetic metals Cr, Fe and Co too low in energy beside many of their compounds, so one that has been made can seem unstable, most of all where that element is among its competing phases.", "r²SCAN can give a metal moments that are too large, or that the real one lacks, and can choose the wrong order."], "values": {"anisotropy_constant_MJ_per_m3": -0.097, "anisotropy_energy_meV_per_magnetic_atom": -0.036, "easy_plane_at_right_angles_to": "c", "direction_is_clear_of_the_k_point_error": false, "orbital_moments_μB": {"spins along c": {"Cr": 0.009, "Mn": 0.016}, "spins along a": {"Cr": 0.014, "Mn": 0.016}}}, "structure": {"cell": {"a": 3.896, "c": 11.712}, "sites": [["Cr", "1a", 0, 0, 0], ["Mn", "2g", 0, 0, 0.3336], ["Pd", "1c", 0.5, 0.5, 0], ["Pd", "2e", 0, 0.5, 0.5], ["Pd", "2h", 0.5, 0.5, 0.3328], ["Pd", "4i", 0, 0.5, 0.1654]], "relaxed_in": "r²SCAN", "starting_structure": "a calculated one from the Alexandria database"}, "ground_state": {"method": "r²SCAN", "program": "dft", "energy_above_hull_meV_per_atom": 7, "magnetic_order": "antiferromagnetic"}, "notes_on_the_results": {"notes": ["In the calculated order, spins are opposed in all of the Cr–Cr pairs at 3.90 Å and in 4/5 of the Mn–Mn pairs at 3.90 Å. The real crystal's pattern can be another.", "Spin–orbit coupling is added to the collinear state by second variation. In r²SCAN the spin moments within atomic spheres are Cr ±3.42, Mn ±4.23 μB. The magnetic atoms are taken to be those of Cr and Mn.", "The spins come out lying in the plane at right angles to c. Along c they cost 0.0360 meV per magnetic atom more, so K = −0.097 MJ/m³, to within about 0.056 from the k-points and how they are summed. K is too near its error, so which direction is easier isn't settled.", "In meV per magnetic atom, the energy along a less that along c is made of −0.055 from spin–orbit coupling in second variation with smearing, −0.001 from removing the smearing and +0.020 from the dipolar fields between the atoms (without a sample's shape). Half the change in each element's spin–orbit energy is Cr +0.018, Mn +0.001, Pd −0.078. That splits what two elements cause together equally between them, and would add up to the first part if second order were exact.", "Orbital moments are means over a site's atoms, projected on orthogonalised (Löwdin) atomic orbitals, in second variation, and positive where parallel to the atom's spin.", "The dipolar part is summed over the spin density of the run without spin–orbit coupling. It leaves out each atom's field on itself, taking an atom to be all the points that lie nearest to it.", "In its projected form, r²SCAN sees the spin density only along the direction that is being tested, so a tilt of the spins away from that direction has no exchange field.", "The finest k-mesh has 1,024 points. The directions' energies are summed on it by tetrahedra, which have no smearing but converge more slowly with the k-mesh. The density, the spin and orbital moments and the elements' shares have a Gaussian smearing of 0.1 eV. The PAW data and the cutoff, of 528 eV, are the defaults of the DFT code."]}, "run_times": {"this_property": ["r²SCAN single point (24 atoms, 128 k-points, spin-polarised): 61 s on 8 vCPUs (Intel Xeon).", "NumPy and SciPy, dipolar sum over the spin density: 17 s on 8 vCPUs (Intel Xeon).", "r²SCAN single point with force-theorem magnetic anisotropy, continued from the converged state, 2 runs (24 atoms, 128 k-points, spin-polarised): 3.2 min and 12 min (1,024-point k-mesh for the non-self-consistent bands) on 8 vCPUs (Intel Xeon).", "Together these used 2.2 vCPU-hours."]}}